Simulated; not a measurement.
{"formula": "TlCaCuCl4", "space_group": "P2_1/m", "property": "orbital make-up of the electronic states", "method": {"name": "r²SCAN+rVV10, with Löwdin's projections of the states", "program": "our DFT code", "known_error": "In our tests on 61 crystals, our DFT code and VASP agreed within 0.05 eV on a centre and 1 point on a share nine times in ten, but another choice of orbitals often changes a share by 10 to 60% of itself, and typically moves a centre by 0.1 eV, or by 0.3 for an early metal's d and 0.7 for a metal's p."}, "notes": ["Our DFT code projects the states on free atoms' orbitals, made orthogonal by Löwdin's method, and our own script averages over energy, so counts and shares are approximate.", "A shell's centre is the mean energy of the middle 80% of its filled states, over all its element's atoms, and its marks are the means around their 10% and 90% points. Its count includes its share of the bonds, so a formally empty shell has one too.", "Energies are from the valence-band top, and states are counted down to −12 eV, or −17 for Tl 6s, Tl 6p and Cl 3p. A shell may have gaps between its marks, so its centre is a mean and needn't be a level. Weight in a distant band can pull a mark far out, and the centre too.", "The shares of the highest filled and the lowest empty state are means over any states that are degenerate with them. Those within 0.3 eV can differ, since a flatter band nearby can outweigh that state.", "The rest of the states lies in shells that aren't named, such as most elements' outer s, or in no orbital, as between the atoms. Most metals' empty p shells aren't projected on, so their neighbours' counts and shares take in part of that weight.", "The empty d shell of Ca is projected on for the shares, and not for the counts.", "The d shell of Ca is wide enough to take in part of the neighbours' states, so its weight in the filled states can be too high.", "These states are calculated without spin–orbit coupling, which would split Tl 6p.", "The remaining notes are on the crystal's structure and ground state.", "r²SCAN binds monovalent Cu in halides too weakly against divalent Cu and the metal, by 0.3 to 0.5 eV for each Cu atom in our tests against measurement. So it makes the real CuCl, CuBr and CuI unstable, and halides with less Cu too stable.", "r²SCAN+rVV10 puts Cu's and Ag's filled d levels too high, so such a compound's gap is typically 1 to 2 eV too narrow, and can close.", "With spin–orbit coupling a gap in r²SCAN+rVV10 is usually too narrow, so it needn't be nearer the real one than the gap without."], "structure": {"cell": {"a": 6.321, "b": 6.761, "c": 8.638, "beta": 111.32}, "sites": [["Tl", "2e", 0.2625, 0.25, 0.4394], ["Ca", "2e", 0.273, 0.25, 0.9433], ["Cu", "2e", 0.709, 0.25, 0.7979], ["Cl", "2e", 0.9162, 0.25, 0.6366], ["Cl", "2e", 0.9498, 0.25, 0.0785], ["Cl", "4f", 0.468, 0.5107, 0.7867]], "relaxed_in": "r²SCAN+rVV10", "starting_structure": "a calculated one from the Alexandria database"}, "values": {"filled_shells": {"Tl 6s": {"electrons_per_atom": 2.0, "centre_eV": -4.6, "lower_mark_eV": -6.1, "upper_mark_eV": -2.5}, "Tl 6p": {"electrons_per_atom": 0.7, "centre_eV": null, "lower_mark_eV": null, "upper_mark_eV": -1.8}, "Cu 3d": {"electrons_per_atom": 9.8, "centre_eV": -0.7, "lower_mark_eV": -3.3, "upper_mark_eV": -0.2}, "Cl 3p": {"electrons_per_atom": 5.6, "centre_eV": -3.72, "lower_mark_eV": -5.1, "upper_mark_eV": -2.1}}, "shares_within_0.3_eV_of_the_valence_band_top_percent": {"Cu 3d": 76, "Cl 3p": 20, "Tl 6s": 1, "Ca 3d": 1, "Tl 6p": 1, "the rest": 2}, "shares_within_0.3_eV_of_the_conduction_band_bottom_percent": {"Tl 6p": 73, "Cl 3p": 7, "Ca 3d": 5, "Cu 3d": 1, "the rest": 14}, "shares_of_the_highest_filled_state_percent": {"Cu 3d": 73, "Cl 3p": 26, "the rest": 1}, "shares_of_the_lowest_empty_state_percent": {"Tl 6p": 73, "Cl 3p": 6, "Ca 3d": 5, "Cu 3d": 2, "the rest": 14}}, "ground_state": {"method": "r²SCAN+rVV10", "program": "our DFT code", "energy_above_hull_meV_per_atom": 35, "magnetic_order": "none"}, "notes_on_the_results": {"notes": ["Part of Tl 6p lies far down, among the s bands, which pull its lower mark down to −15.9 eV, and can pull its centre too, which comes out at −6.42 eV, so neither is given as a value."]}, "run_times": {"this_property": ["Our DFT code, r²SCAN+rVV10 single point with density of states, 2 runs (14 atoms, 60 k-points, 560-point k-mesh for the density of states): 45 to 55 s each on 16 vCPUs (Intel Xeon).", "Of these, the runs added for the analysis of the shells (methods run: r²SCAN+rVV10) used 12 vCPU-minutes.", "Of these, the runs added for the analysis of the band edges (methods run: r²SCAN+rVV10) used 15 vCPU-minutes.", "A calculation may also rest on runs that weren't added for it."]}}